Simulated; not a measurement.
{"formula": "Cs2CeI4Cl2", "space_group": "C2/m", "property": "spin–orbit splittings at the band edges", "method": {"name": "r²SCAN with spin–orbit coupling", "program": "dft", "known_error": "In our tests on 11 semiconductors with no atom heavier than tellurium, r²SCAN's split-off energies were typically 5% under the measured ones (in Carrier and Wei, arXiv:cond-mat/0403409), while its gaps are usually too narrow, and its spin splittings have had only one test against measurement (Sakano et al., arXiv:1205.3005)."}, "notes": ["The bands, and so the gap, were made self-consistent with spin–orbit coupling, with no atom moved.", "The crystal has an inversion, which with time reversal keeps every level twofold, so no band's spins are split.", "Coordinates of k are in the reciprocal axes of the conventional cell.", "The remaining notes are on the crystal's structure and ground state.", "With spin–orbit coupling a gap in r²SCAN+rVV10 is usually too narrow, so it needn't be nearer the real one than the gap without."], "caution": "The crystal's structure or ground state is in some doubt; see the notes after the results.", "structure": {"cell": {"a": 13.465, "b": 8.322, "c": 6.696, "beta": 98.13}, "sites": [["Cs", "4i", 0.3408, 0, 0.7054], ["Ce", "2a", 0, 0, 0], ["I", "8j", 0.1031, 0.2571, 0.7839], ["Cl", "4i", 0.1507, 0, 0.288]], "relaxed_in": "r²SCAN+rVV10", "starting_structure": "a calculated one, made by putting other elements into a structure from the Materials Project or the Crystallography Open Database and relaxing it with the learned potential PET-OMat"}, "values": {"r²SCAN_gap_without_the_coupling_eV": 0.97, "r²SCAN_gap_with_the_coupling_eV": 0.86, "valence_top_at": "near k = (0.33, 0, 0.29)", "conduction_bottom_at": "zone-boundary point k = (1, 0, 0)", "valence_spin_splitting_meV": 0, "valence_spin_splitting_coefficient_α_eV_Å": 0, "conduction_spin_splitting_meV": 0, "conduction_spin_splitting_coefficient_α_eV_Å": 0}, "ground_state": {"method": "r²SCAN+rVV10", "program": "dft", "energy_above_hull_meV_per_atom": 37, "magnetic_order": "none"}, "notes_on_the_results": {"notes": ["Without the coupling, neither edge is a threefold level that lies clear of the other bands, so no split-off energy is given.", "The remaining notes are on the crystal's structure and ground state.", "At its size, the gap in r²SCAN+rVV10 is typically 20 to 40% too narrow, by our tests, and can be under half the real one."]}, "run_times": {"this_property": ["r²SCAN single point, 2 runs (9 atoms): 14 s (30 k-points) and 39 s (120 k-points) on 4 vCPUs (Intel Xeon).", "r²SCAN single point with band energies (9 atoms, 72 k-points, bands at 103 k-points): 11 s on 16 vCPUs (AMD EPYC).", "r²SCAN single point with band energies (9 atoms, 72 k-points, bands at 21 k-points): 39 s on 4 vCPUs (Intel Xeon).", "r²SCAN+SOC single point with band energies (9 atoms, 48 k-points, with a search for the band edges over many further k-points): 33 s on 16 vCPUs (Intel Xeon).", "Together these used 18 vCPU-minutes."]}}